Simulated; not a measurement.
{"formula": "RhSe4", "space_group": "P2_1/c", "property": "electric field gradients and quadrupole couplings", "method": {"name": "r²SCAN+rVV10", "program": "dft", "known_error": "In our tests on 74 crystals, 83 quadrupole couplings of various elements lay typically 10% from the measured ones, and within 25% four times in five, though small ones can be far off."}, "notes": ["The gradients are for atoms at rest. Vzz is the tensor's principal value of largest size. A site's number counts its element's sites in the structure's order."], "caution": "Some of these results are doubtful; see the notes after them.", "values": {"sites": {"Rh": {"Vzz_1e21_V_per_m2": -4.27, "asymmetry": 0.42, "Vzz_axis": "towards a neighbouring Se"}, "Se1": {"Vzz_1e21_V_per_m2": 32.2, "asymmetry": 0.87}, "Se2": {"Vzz_1e21_V_per_m2": 35.7, "asymmetry": 0.12}}}, "structure": {"cell": {"a": 6.663, "b": 4.92, "c": 6.766, "beta": 89.72}, "sites": [["Rh", "2a", 0, 0, 0], ["Se", "4e", 0.1945, 0.1942, 0.2757], ["Se", "4e", 0.2849, 0.6891, 0.9688]], "relaxed_in": "r²SCAN+rVV10", "starting_structure": "a calculated one from the Alexandria database"}, "ground_state": {"method": "r²SCAN+rVV10", "program": "dft", "energy_above_hull_meV_per_atom": 75, "magnetic_order": "none"}, "notes_on_the_results": {"notes": ["By Löwdin's projections, Rh's d orbitals hold 8.14 electrons, and dxy + dx²−y² − (dxz + dyz)/2 − dz² is −0.01, with z along the axis of Vzz. These counts move charge from anions to cations, so they compare only between sites with like neighbours, and to about 0.03 electron. A positive imbalance makes Vzz more positive, but uneven p orbitals, which aren't counted, often outweigh it.", "At Se1 and Se2, a coarser mesh of k-points may change the gradient by up to a quarter, or by 0.04 × 10²¹ V/m² where it is small.", "Where the asymmetry is near 1, Vzz's sign and axis say little."]}, "run_times": {"this_property": ["r²SCAN+rVV10 single point with electric field gradients, 2 runs (10 atoms): 23 s (880 k-points) and 29 s (1,728 k-points) on 16 vCPUs (AMD EPYC).", "r²SCAN+rVV10 single point (10 atoms, 384 k-points): 14 s on 16 vCPUs (AMD EPYC).", "Together these used 18 vCPU-minutes."]}}